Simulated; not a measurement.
{"property": "how strain changes a hop's barrier", "host": "α-quartz", "formula": "SiO2", "defect": "N on a site of O paired with a vacancy of O", "symbol": "N_O–v_O", "method": "Plane-wave PAW DFT, in a supercell of 144 sites with one k-point away from Γ, Gaussian smearing of 0.01 eV and no symmetry, at 0 K and without vibrations, dispersion or spin–orbit coupling. The starts are the lowest form and the highest saddle of the lowest path for long-range travel that a search with elastic bands had found in r²SCAN, without strain and with an older build. That path keeps the vacancy within 4.6 Å of the guest. r²SCAN relaxed the atoms to 0.005 eV/Å without strain, and to 0.01 at each strain of the series. The saddle, to twice those forces, came from a minimum-mode search that tested its curvature and order once but not its ends, and was mostly followed by relaxations across that mode and our own Newton steps along it. HSE06 and PBEsol each moved the atoms again, without strain. Each method has its own lattice and elastic constants, and its cutoff's middle is 570 eV in r²SCAN, 510 eV in HSE06 and 510 eV in PBEsol. Each relaxed cell was searched for lower electronic states. A strained one starts from the unstrained structure and magnetic order, so another form may come lower under strain. Dipoles come from the stress less the perfect supercell's, averaged over the defect's own symmetry. Charged formation energies have Kumagai and Oba's correction, with r²SCAN's static permittivity and its slope in the strain. Their dipoles take the band edge's own slope, in place of the program's estimated offset. A barrier is a plain difference of energies.", "known_error": "This kind missed its check against measurements. The main methods missed five measured migration volumes, all small, by 93% of their mean size on average. Only one was in a host with a gap, germanium, where r²SCAN has the right sign but over twice the size. No saddle's anisotropy was checked. A migration volume can depend on the supercell's size, mostly in oxides and Ge. In r²SCAN a larger supercell changed 13 of 77 migration volumes by over 10% and 0.5 Å³, with a median of 19% among those. Ten of them were among the 32 in oxides, and two among the five in Ge.", "definitions": "Strain and stress are positive in tension. The conventional cell's a lies along x and its b in the plane of x and y, and tensors are listed as xx, yy, zz, yz, xz and xy. The elastic dipole is minus the formation energy's slope in the strain, with the atoms' chemical potentials fixed. The relaxation volume is that energy's slope in the pressure, where 1 Å³ is 6.24 meV/GPa. It's the crystal's change of volume at a fixed number of sites. An atom's listed neighbours are only its nearest, and may leave out bonds that are over about a tenth longer. So these volumes and the series leave out the new site that a vacancy's atom may take elsewhere, which its formation volume and enthalpy would include. A charged defect's values depend on where its electrons go, and have the Fermi level tied to the valence band's top unless they name the conduction band. Where a strain splits either edge, dipoles and slopes take its mean. The barrier is the saddle's energy over the lowest form's, which needn't lie beside it, and leaves out the defect's formation. The migration dipole is the saddle's less the mean over the lowest form's orientations, and a positive migration volume means that pressure raises the barrier. Under biaxial strain the crystal is a film on the named plane with a free face, and under uniaxial stress a bar along the named direction with free sides, both by linear elasticity. Slopes are for the printed orientation under each equivalent plane or direction. The series takes at each sign the one that lowers the energy most, as if the defect could turn, and does so for the form and the saddle separately, so it gives the easiest copy of this hop, which needn't be enough for long-range travel. The barrier's slopes hold only while a strain splits the lowest form's orientations by less than kT.", "notes": ["In this host relaxation volumes, and the slopes that follow from them, can depend on the supercell's size. In r²SCAN a larger supercell changed 5 of 14 tested states' relaxation volumes in this host by 12 to 26%.", "Another saddle on the path lay within 0.15 eV of this one, and could become the highest under strain.", "Another form lay within 0.15 eV of the lowest, and could fall below it under strain.", "Another path's top lay within 0.15 eV of this saddle, and could come lower under strain.", "This charge needn't be the stable one at a given Fermi level.", "Without strain, one such path runs only along one line, or any equivalent one, and the search found none as low that spreads further.", "In r²SCAN the search for lower electronic states lowered the saddle by 0.25 eV, and the values are for that lower state."], "host_crystal": {"space_group": "P3_221", "a_b_c_Å": {"r²SCAN": [4.919, 4.919, 5.416], "HSE06": [4.982, 4.982, 5.467], "PBEsol": [4.949, 4.949, 5.441]}, "volume_per_atom_Å3": {"r²SCAN": 12.61, "HSE06": 13.06, "PBEsol": 12.82}, "bulk_modulus_GPa": {"r²SCAN": 38, "HSE06": 32, "PBEsol": 31}, "elastic_constants_in_r²SCAN_GPa": {"C11": 86, "C12": 9, "C13": 12, "C14": 18, "C24": -18, "C33": 106, "C44": 59, "C56": 18, "C66": 39}, "band_gap_eV": {"r²SCAN": 6.61, "HSE06": 7.7, "PBEsol": 5.73}, "gap_under_pressure_meV_per_GPa": {"r²SCAN": 93.1, "HSE06": 105.0, "PBEsol": 78.1}}, "lowest_form": {"charge": -1, "net_spin_μB": 0, "structure_in_r²SCAN": {"point_group_within_0.1_Å": "1", "in_words": "One N has 2 Si at 1.62 Å, and lies 0.30 Å from a site of O, which in the perfect crystal has 2 neighbours at a mean 1.61 Å. A site of O, which in the perfect crystal has 2 neighbours at a mean 1.61 Å, is empty, with 2 Si at 1.31 to 1.35 Å from its middle. The host's other largest moves are O by 0.55 Å and Si by 0.36 Å.", "nearest_atoms_Å": ["N 0.40 0.34 1.11", "Si 0.28 -0.76 -0.07", "Si -1.65 -0.60 -1.55", "Si 1.46 1.38 1.77", "O 1.65 -1.07 -0.95"]}, "Bader_charges_and_volumes_in_r²SCAN": "N -2.33 e and 22.8 Å³; the perfect host's O -1.68 e and 17.6 Å³; the perfect host's Si +3.37 e and 2.7 Å³", "elastic_dipole_eV": {"r²SCAN": [-2.6, 3.0, -2.1, -1.4, -3.0, -0.4], "HSE06": [-4.0, 4.1, -1.8, -1.4, -2.8, -0.1], "PBEsol": [-2.7, 2.8, -1.9, -1.4, -2.7, -0.5]}, "relaxation_volume_Å3": {"r²SCAN": -1.8, "HSE06": -2.5, "PBEsol": -2.4}, "relaxation_volume_with_the_Fermi_level_at_the_conduction_band_Å3": {"r²SCAN": -16.7, "HSE06": -19.3, "PBEsol": -15.0}}, "saddle": {"charge": -1, "net_spin_μB": 0, "structure_in_r²SCAN": {"point_group_within_0.1_Å": "1", "in_words": "One N has 2 Si at 1.62 Å, and lies 0.22 Å from a site of O, which in the perfect crystal has 2 neighbours at a mean 1.61 Å. One O lies between the sites, with 1 Si at 1.64 Å and 1 Si at 1.86 Å. One Si has 3 O at 1.62 to 1.65 Å, and lies 0.62 Å from a site of Si, which in the perfect crystal has 4 neighbours at a mean 1.61 Å. A site of O, which in the perfect crystal has 2 neighbours at a mean 1.61 Å, is empty, with 1 Si at 1.50 Å and 1 Si at 2.20 Å from its middle. A site of O, which in the perfect crystal has 2 neighbours at a mean 1.61 Å, is empty, with 2 Si at 1.28 to 1.35 Å from its middle. The host's other largest moves are O by 0.48 Å, Si by 0.47 Å, O by 0.40 Å and O by 0.32 Å. The largest moments, in μB, are 0.35 on Si and -0.27 on Si.", "nearest_atoms_Å": ["N -0.35 0.84 -2.79", "O -0.01 -0.12 0.10", "Si 0.32 -0.49 1.66", "Si 1.79 0.03 -0.35", "Si -2.49 0.01 -0.47", "O -0.64 -1.71 2.13", "Si 0.67 1.98 -2.26", "Si -0.24 -0.24 -3.99", "O -0.04 0.77 2.65", "O 3.26 0.20 0.41", "O 2.06 -1.21 -1.39", "O 5.87 -0.45 0.54"]}, "Bader_charges_and_volumes_in_r²SCAN": "N -2.34 e and 21.1 Å³; O -1.67 e and 16.8 Å³; Si +2.42 e and 10.6 Å³", "elastic_dipole_eV": {"r²SCAN": [-12.4, 4.9, 2.0, -2.8, 4.4, 2.0], "HSE06": [-13.0, 4.7, 1.3, -2.0, 4.1, 2.8], "PBEsol": [-13.3, 4.4, 1.7, -2.8, 4.1, 1.7]}, "relaxation_volume_Å3": {"r²SCAN": -9.1, "HSE06": -13.0, "PBEsol": -14.2}, "relaxation_volume_with_the_Fermi_level_at_the_conduction_band_Å3": {"r²SCAN": -24.0, "HSE06": -29.8, "PBEsol": -26.7}}, "hop": {"largest_moves_between_its_ends": "O by (-2.2, 0.6, -0.2) Å", "barrier_eV": {"r²SCAN": 4.63, "HSE06": 4.96, "PBEsol": 4.25}, "migration_dipole_eV": {"r²SCAN": [-12.5, 4.8, 4.1, -2.8, 4.4, 2.0], "HSE06": [-13.0, 4.7, 3.1, -2.0, 4.1, 2.8], "PBEsol": [-13.3, 4.4, 3.7, -2.8, 4.1, 1.7]}, "migration_volume_Å3": {"r²SCAN": -7.2, "HSE06": -10.4, "PBEsol": -11.6}, "slopes_of_the_barrier": {"meV_per_%_of_biaxial_strain": {"(0 0 1)": {"r²SCAN": 87, "HSE06": 88, "PBEsol": 96}}, "meV_per_%_of_strain_under_uniaxial_stress": {"[1 0 0]": {"r²SCAN": 127, "HSE06": 127, "PBEsol": 132}, "[1 1 0]": {"r²SCAN": -16, "HSE06": -12, "PBEsol": -7}, "[0 1 0]": {"r²SCAN": -2, "HSE06": 12, "PBEsol": -1}}}, "classical_rates_with_an_assumed_prefactor_of_1e13_per_s": {"at_400_°C": {"log10_of_hops_per_s": {"r²SCAN": -21.7, "HSE06": -24.2, "PBEsol": -18.8}, "factor_at_1_GPa_of_pressure": {"r²SCAN": 2.2, "HSE06": 3.1, "PBEsol": 3.5}, "range_of_the_methods_in_decades": 5.4}}}, "agreement_of_the_methods": "Each of the defect's volumes and slopes has 3 methods. Of the 9 that aren't close to zero, they differ on the sign of 1 (the uniaxial slope for the barrier on [0 1 0]), and their range is a median 26% of the largest size. With r²SCAN in a supercell of 288 sites with its own shape and k-point, the migration volume is -9.1 Å³ against -7.2, which differs by 15% of the host's volume per atom. Its dipole's components change by up to 0.9 eV and its principal values by 0.8, of at most 14.0. The barrier there is 4.60 eV against 4.63, a change of 0.7%.", "series_in_r²SCAN": {"hydrostatic_pressure": {"volume_change_%": [-1.5, 0.0, 1.5], "pressure_GPa": [0.59, 0.0, -0.55], "lowest_form": {"mean_distance_from_N_to_its_2_nearest_Si_Å": [1.623, 1.623, 1.623], "mean_distance_from_an_empty_site_of_O_to_its_neighbours_Å": [1.333, 1.328, 1.322]}, "saddle": {"mean_distance_from_N_to_its_2_nearest_Si_Å": [1.62, 1.619, 1.618], "mean_distance_from_an_empty_site_of_O_to_its_neighbours_less_any_that_has_left_its_site_Å": [1.586, 1.583, 1.582]}, "barrier_eV": [4.604, 4.63, 4.656]}, "biaxial_strain_on_(0 0 1)": {"strain_%": [-2.0, -1.0, 0.0, 1.0, 2.0], "stress_GPa": [-2.01, -0.96, 0.0, 0.89, 1.7], "volume_change_per_unit_strain": 1.77, "lowest_form": {"mean_distance_from_N_to_its_2_nearest_Si_Å": [1.623, 1.623, 1.623, 1.623, 1.623], "mean_distance_from_an_empty_site_of_O_to_its_neighbours_Å": [1.342, 1.335, 1.328, 1.319, 1.31]}, "saddle": {"mean_distance_from_N_to_its_2_nearest_Si_Å": [1.622, 1.621, 1.619, 1.617, 1.615], "mean_distance_from_an_empty_site_of_O_to_its_neighbours_less_any_that_has_left_its_site_Å": [1.598, 1.59, 1.583, 1.579, 1.574]}, "barrier_eV": [4.441, 4.539, 4.63, 4.713, 4.787]}, "uniaxial_stress_along_[1 0 0]_unless_another_is_named": {"strain_%": [-1.0, 0.0, 1.0], "stress_GPa": [-0.77, 0.0, 0.77], "volume_change_per_unit_strain": 0.74, "lowest_form": {"direction": ["[1 0 0]", null, "[1 1 0]"], "mean_distance_from_N_to_its_2_nearest_Si_Å": [1.623, 1.623, 1.623], "mean_distance_from_an_empty_site_of_O_to_its_neighbours_Å": [1.335, 1.328, 1.323]}, "saddle": {"direction": ["[1 0 0]", null, "[1 1 0]"], "mean_distance_from_N_to_its_2_nearest_Si_Å": [1.621, 1.619, 1.618], "mean_distance_from_an_empty_site_of_O_to_its_neighbours_less_any_that_has_left_its_site_Å": [1.589, 1.583, 1.582]}, "barrier_eV": [4.525, 4.63, 4.632]}}, "run_times": ["r²SCAN relaxation and search for lower states of the perfect supercell, in the DFT code (144 atoms): 97 s on 8 vCPUs (AMD EPYC).", "r²SCAN relaxation and search for lower states, in the DFT code (143 atoms): 213 s on 8 vCPUs (AMD EPYC).", "r²SCAN relaxations and searches for lower states under strain of the perfect supercell, in the DFT code, 4 runs (144 atoms): 152 to 279 s each on 8 vCPUs (AMD EPYC).", "r²SCAN relaxations and searches for lower states under strain, in the DFT code (143 atoms): 898 s on 8 vCPUs (AMD EPYC).", "r²SCAN saddle search and search for lower states, in the DFT code (143 atoms): 2,396 s on 8 vCPUs (AMD EPYC).", "r²SCAN saddle searches and searches for lower states under strain, in the DFT code (143 atoms): 3,251 s on 8 vCPUs (AMD EPYC).", "HSE06 relaxation and search for lower states of the perfect supercell, in the DFT code (144 atoms): 24 s on one H200.", "HSE06 relaxation and search for lower states, in the DFT code (143 atoms): 28 s on one H200.", "HSE06 saddle search and search for lower states, in the DFT code (143 atoms): 133 s on one H200.", "PBEsol relaxation and search for lower states of the perfect supercell, in the DFT code (144 atoms): 44 s on 8 vCPUs (AMD EPYC).", "PBEsol relaxation and search for lower states, in the DFT code (143 atoms): 90 s on 8 vCPUs (AMD EPYC).", "PBEsol saddle search and search for lower states, in the DFT code (143 atoms): 439 s on 8 vCPUs (AMD EPYC).", "r²SCAN relaxation and search for lower states of the perfect supercell, in the DFT code (288 atoms): 246 s on 16 vCPUs (AMD EPYC).", "r²SCAN relaxation and search for lower states, in the DFT code (287 atoms): 262 s on 16 vCPUs (AMD EPYC).", "r²SCAN saddle search and search for lower states, in the DFT code (287 atoms): 1,092 s on 16 vCPUs (AMD EPYC)."]}